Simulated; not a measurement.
{"formula": "TiTa3Fe8", "space_group": "R3m", "property": "plasma frequency and Fermi velocity", "method": {"name": "r²SCAN", "program": "The DFT code and BoltzTraP2 26.3.1", "known_error": "In our tests on 28 metals, its plasma frequencies missed the measured ones by 13% in the median and were mostly too high, most of all in the magnets Fe and FeSn, at 1.7 and 2.6 times the measured."}, "notes": ["BoltzTraP2 interpolated the bands from 1030 irreducible k-points. The sums over the Fermi surface are at 300 K, without spin–orbit coupling. The plasma frequency is Drude's, unscreened. All electrons are taken to have one mean free path λ, which isn't calculated. Correlations that make electrons heavier are left out.", "These are the figures of the magnetic order that is given, and can change much with that order.", "The remaining notes are on the crystal's structure and ground state.", "r²SCAN puts the magnetic metals Cr, Fe and Co too low in energy beside many of their compounds, so one that has been made can seem unstable, most of all where that element is among its competing phases.", "A non-collinear magnetic order, of which none was calculated, may be lower.", "r²SCAN can give a metal moments that are too large, or that the real one lacks, and can choose the wrong order."], "values": {"plasma_frequency_eV": 3.29, "rms_fermi_velocity_1e5_m_per_s": 2.55, "resistivity_times_mean_free_path_1e-16_ohm_m2": 12.8, "lowest_plasma_frequency_eV": 2.92, "highest_plasma_frequency_eV": 3.46, "resistivity_times_mean_free_path_along_best_axis_1e-16_ohm_m2": 11.3, "resistivity_times_mean_free_path_along_worst_axis_1e-16_ohm_m2": 17.1, "spin_polarisation_of_current_percent": -15}, "structure": {"cell": {"a": 4.835, "c": 23.725}, "sites": [["Ti", "3a", 0, 0, 0], ["Ta", "3a", 0, 0, 0.1249], ["Ta", "3a", 0, 0, 0.4999], ["Ta", "3a", 0, 0, 0.6253], ["Fe", "3a", 0, 0, 0.3125], ["Fe", "3a", 0, 0, 0.8126], ["Fe", "9b", 0.1666, 0.8334, 0.3955], ["Fe", "9b", 0.1665, 0.8335, 0.8963]], "relaxed_in": "r²SCAN", "starting_structure": "a calculated one from the Alexandria database"}, "ground_state": {"method": "r²SCAN", "program": "dft", "energy_above_hull_meV_per_atom": 6, "magnetic_order": "ferrimagnetic"}, "notes_on_the_results": {"notes": ["The plasma frequency is 3.46 eV in the ab plane and 2.92 along c, with a root mean square of 3.29.", "The resistivity times λ is 11.3 × 10⁻¹⁶ Ω m² in the ab plane and 17.1 along c, with a harmonic mean of 12.8.", "The mean plasma frequency is 2.14 eV for the majority spin and 2.50 eV for the minority spin, which add in squares. In these sums the two spins have 0.53 and 0.32 states per eV and atom, with root-mean-square velocities of 2.11 and 3.14 × 10⁵ m/s. With one relaxation time, the current's spin polarisation is 15%, in favour of the minority spin."]}, "run_times": {"this_property": ["r²SCAN single point with band energies, 10 runs (12 atoms, 500 k-points, spin-polarised): from 28 s (bands at 58 k-points) to 78 s (bands at 320 k-points) on 16 vCPUs (AMD EPYC), summing to 9.3 min.", "BoltzTraP2, band interpolation and Boltzmann transport, 4 runs (12 atoms): from 9 s (18 bands, 58 irreducible k-points) to 19 s (19 bands, 1,030 irreducible k-points) on 4 vCPUs (Intel Xeon), summing to 49 s.", "Together these used 2.5 vCPU-hours."]}}